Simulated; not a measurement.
{"formula": "V2Co2Au", "space_group": "P4/mbm", "property": "Mössbauer parameters", "of": {"nucleus": "197Au"}, "method": {"name": "r²SCAN", "program": "dft", "known_error": "Those of linear gold(I) were 11 to 38% too small, and those of square-planar gold(III) up to 1.9 mm/s off, most of all where the measured one is near zero. These runs use the DFT code's usual PAW data, as the ground state did."}, "notes": ["The hyperfine field rests on the calculated magnetic order, leaves out its orbital and dipolar parts, which can be as large, and isn't given as a value. It has hardly been tested at this nucleus, and may be several times off.", "Spin–orbit coupling is left out, which can move the gradients at and beside Au. In our tests it moved some heavy elements' by next to nothing, and Bi's in Bi₂Se₃ by over half.", "The gradients are those of the magnetic state, whose order, uneven filling of the orbitals or slight distortion can give a site a gradient or an asymmetry that the structure's symmetry forbids.", "The line was fitted to shifts from −1.47 to +2.45 mm/s, so one outside that range may be further off.", "The remaining notes are on the crystal's structure and ground state.", "r²SCAN puts the magnetic metals Cr, Fe and Co too low in energy beside many of their compounds, so one that has been made can seem unstable, most of all where that element is among its competing phases.", "r²SCAN can give a metal moments that are too large, or that the real one lacks, and can choose the wrong order."], "structure": {"cell": {"a": 6.809, "c": 2.755}, "sites": [["V", "4g", 0.1635, 0.6635, 0], ["Co", "4h", 0.3697, 0.8697, 0.5], ["Au", "2b", 0, 0, 0.5]], "relaxed_in": "r²SCAN", "starting_structure": "a calculated one from the Alexandria database"}, "values": {"sites": {"Au": {"isomer_shift_mm_per_s": null, "quadrupole_splitting_mm_per_s": 1.29, "Vzz_1e21_V_per_m2": 12.2, "asymmetry": 0, "Vzz_axis": "along c (towards a neighbouring Au)", "contact_hyperfine_field_T": null}}}, "ground_state": {"method": "r²SCAN", "program": "dft", "energy_above_hull_meV_per_atom": 119, "magnetic_order": "antiferromagnetic"}, "notes_on_the_results": {"notes": ["The parameters are for atoms at rest. Velocities are for the γ ray of 77.3 keV. The splitting has the sign of eQVzz, for the ground level's tabulated quadrupole moment Q of +547 mb (Stone, IAEA, INDC(NDS)-0833, 2021).", "At Au the isomer shift comes out as +2.93 mm/s.", "At Au the calculation gives a contact hyperfine field of zero.", "By Löwdin's projections in the DFT code, Au's d orbitals hold 9.58 electrons, and dxy + dx²−y² − (dxz + dyz)/2 − dz² is −0.04, with z along the axis of Vzz. These counts move charge from anions to cations, so they compare only between sites with like neighbours, and to about 0.03 electron. A positive imbalance makes Vzz more positive, but uneven p orbitals, which aren't counted, often outweigh it.", "The isomer shift is against a source in Pt, from the density at the nucleus by a straight line that is fitted to the measured shifts of 12 sites. It misses those by nearly a fifth of their range, so the shift isn't given as a value."]}, "run_times": {"this_property": ["r²SCAN single point with electric field gradients (10 atoms, 3,078 k-points, spin-polarised): 1.7 min on 16 vCPUs (Intel Xeon).", "r²SCAN single point with electric field gradients on a coarser k-mesh as a check (10 atoms, 1,470 k-points, spin-polarised): 4.2 min on 4 vCPUs (Intel Xeon).", "r²SCAN single point (10 atoms, 650 k-points, spin-polarised): 2.5 min on 16 vCPUs (Intel Xeon).", "Together these used 83 vCPU-minutes."]}}